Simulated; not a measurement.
{"formula": "NaYCl4", "space_group": "P2/c", "property": "refractive index and optical absorption", "method": {"name": "r²SCAN+rVV10 by independent particles, moved to HSE06's gap, without excitons, local fields, phonons or spin–orbit coupling", "program": "dft", "known_error": "In our tests on 54 crystals with direct gaps over 1.2 eV, it missed the refractive index measured below the gap by 3% on average, while Abbe numbers were about a quarter too high, and absorption near the edge was often only half the measured."}, "notes": ["The onsets rest on HSE06's gap, which is too narrow in such halides, and leave out excitons, which lower a real edge and so take back part of that error. In our tests on five, that gap lay from 1.5 eV under the measured edge of absorption to 0.3 above it.", "Coordinates of k are in the reciprocal axes of the conventional cell.", "The remaining notes are on the crystal's structure and ground state.", "The gap of a halide in r²SCAN+rVV10 is typically 25 to 35% too narrow, by our tests."], "caution": "The crystal's structure or ground state is in some doubt; see the notes after the results.", "values": {"refractive_index_at_long_wavelengths": 1.7, "electronic_permittivity": 2.89, "refractive_index_at_589_nm": 1.72, "refractive_index_at_589_nm_by_polarisation": {"at 38° from a": 1.71, "along b": 1.73, "at 39° from c": 1.74}, "birefringence_at_long_wavelengths": 0.029, "birefringence_at_589_nm": 0.032, "abbe_number": 41, "onset_of_direct_absorption_at_1_per_μm_eV": 6.19, "onset_above_band_gap_eV": 0.15, "onset_of_direct_absorption_at_10_per_μm_eV": 6.45, "direct_absorption_at_589_nm_per_μm": 0, "efficiency_of_an_ideal_solar_cell_0.5_μm_thick_by_direct_absorption_percent": 0.0}, "structure": {"cell": {"a": 6.253, "b": 7.593, "c": 6.736, "beta": 91.2}, "sites": [["Na", "2e", 0, 0.145, 0.25], ["Y", "2f", 0.5, 0.6595, 0.25], ["Cl", "4g", 0.2457, 0.1182, 0.5871], ["Cl", "4g", 0.2678, 0.3959, 0.0716]], "relaxed_in": "r²SCAN+rVV10", "starting_structure": "a guess, made by putting other elements into another crystal's structure, and relaxing or resizing it with learned potentials"}, "ground_state": {"method": "r²SCAN+rVV10", "program": "dft", "energy_above_hull_meV_per_atom": 9, "magnetic_order": "none"}, "notes_on_the_results": {"notes": ["Every transition is moved up by 0.91 eV, which makes the least direct gap 6.13 eV, as in HSE06. The band gap in HSE06 is 6.04 eV, and without phonons nothing is absorbed between the two.", "The transition across r²SCAN+rVV10's least direct gap, at a point near k = (0.07, 0.04, 0.39), is weak: its Kane energy 2|p|²/m is 0.14 eV, as a mean over polarisations. The first transition at that point whose mean Kane energy is 1 eV or more lies 0.80 eV higher.", "Some polarisation reaches 1 per μm at 6.15 eV, and at 6.37 eV all of them do, a spread of 0.23 eV. The first polarisation lies at 21° from a and the last at 21° from c, 88° apart.", "Up to 13 eV, the mean ε₂, smoothed by 0.1 eV, has peaks of 4.3 at 7.2 eV and 4.3 at 9.4 eV.", "The remaining notes are on the crystal's structure and ground state.", "The crystal lies 9 meV per atom above another structure of this formula, one from the Materials Project in space group P-1."]}, "run_times": {"this_property": ["HSE06 single point with band energies (12 atoms, 3×3×3 k-mesh, bands at 9 k-points): 22 s on 16 vCPUs (Intel Xeon).", "r²SCAN+rVV10 single point with independent-particle optics (12 atoms, 54 k-points, 116 bands, k·p interpolation between the k-points): 1.7 min on 4 vCPUs (Intel Xeon).", "r²SCAN+rVV10 single point with independent-particle optics (12 atoms, 54 k-points, 1 k-point for the optics, 43 empty bands): 56 s on 4 vCPUs (Intel Xeon).", "Together these used 16 vCPU-minutes."]}}